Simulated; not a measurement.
{"formula": "Y4Hf3O12", "space_group": "P-1", "property": "point defect", "of": {"defect": "Zr on Y's site", "site": ["Y", "2i", 0.1139, 0.1332, 0.4016]}, "method": {"name": "r²SCAN supercell at one k-point, searched from several starting structures in PBEsol, corrected for its size, and set against HSE06's band edges", "program": "VASP 6.6.1, with our DFT code for the band edges and the permittivity, and pydefect 0.10.1 for the correction"}, "notes": ["Where Zr has a partly filled d or f shell, its levels are less sure, since r²SCAN misplaces such a shell.", "The remaining notes are on the crystal's structure and ground state.", "The gap in r²SCAN is typically 20 to 30% too narrow, by our tests."], "caution": "Some of these results are doubtful; see the notes after them.", "values": {"host_band_gap_eV": 6.12, "stable_charges": [1, 0], "further_charges_may_be_stable": true, "transition_levels": [{"charges": "+1/0", "above_valence_band_eV": 5.23, "below_conduction_band_eV": 0.89}], "formation_energy_with_fermi_level_at_valence_band_top_eV": {"+1": -4.15, "0": 1.07}, "formation_energy_with_fermi_level_in_mid_gap_eV": -1.09, "growth_for_these_energies": {"favours_the_defect": "most", "chemical_potentials_from_elements_at_0_K_eV": {"Zr": -0.24, "Y": -1.37}, "in_equilibrium_with": ["solid Y₂Hf₄O₁₁ from our own calculations", "solid ZrO (structure by analogy)", "solid Y₄Zr₃O₁₂ from the Materials Project"]}, "unpaired_electrons": {"+1": 0, "0": 1}, "capture_of_a_carrier": {"charge_before": 0, "captures": "hole", "zero_phonon_line_eV": 5.23, "relaxation_energy_eV": 1.06, "mean_phonon_energy_meV": 65, "huang_rhys_factor": 16.4, "classical_barrier_to_nonradiative_capture_eV": 4.1, "emission_peak_if_radiative_eV": 4.17, "emission_width_at_300_K_eV": 0.67}}, "structure": {"cell": {"a": 6.336, "b": 6.432, "c": 12.714, "alpha": 99.26, "beta": 99.21, "gamma": 99.31}, "sites": [["Y", "2i", 0.1139, 0.1332, 0.4016], ["Y", "2i", 0.1909, 0.3888, 0.6822], ["Y", "2i", 0.2045, 0.3902, 0.1815], ["Y", "2i", 0.358, 0.6951, 0.9483], ["Hf", "2i", 0.1073, 0.1426, 0.9055], ["Hf", "2i", 0.3525, 0.6708, 0.4476], ["Hf", "2i", 0.4911, 0.9929, 0.7467], ["O", "2i", 0.0647, 0.8337, 0.9622], ["O", "2i", 0.0698, 0.4129, 0.8426], ["O", "2i", 0.0916, 0.8182, 0.4615], ["O", "2i", 0.0952, 0.4338, 0.343], ["O", "2i", 0.1796, 0.0545, 0.7165], ["O", "2i", 0.1851, 0.0328, 0.2039], ["O", "2i", 0.3132, 0.402, 0.028], ["O", "2i", 0.3287, 0.423, 0.534], ["O", "2i", 0.4223, 0.076, 0.9046], ["O", "2i", 0.4263, 0.7005, 0.2944], ["O", "2i", 0.4273, 0.6835, 0.7783], ["O", "2i", 0.476, 0.1161, 0.4106]], "relaxed_in": "r²SCAN", "starting_structure": "a guess, made by putting other elements into another crystal's structure, and relaxing or resizing it with learned potentials"}, "ground_state": {"method": "r²SCAN", "program": "our DFT code", "energy_above_hull_meV_per_atom": 10, "magnetic_order": "none"}, "notes_on_the_results": {"notes": ["Charges from +1 to −3 were calculated, in a supercell of 114 atoms whose images lie 9.7 Å apart. There, at one mean-value k-point, away from Γ, VASP relaxed 22 defect structures with PBEsol, and then, with r²SCAN, the best at each charge that the defect held. A relaxation stops, often at its first step in the second functional, once it is predicted to gain under 4 meV more in the first or 8 meV in the second, and that gain is counted. One that runs out of steps may have up to 50 meV left. The size correction (after Kumagai and Oba) uses a static permittivity of 17 to 21 by axis. Of three sites it is on the one that is lowest at a charge of +1, by 0.03 and 0.09 eV in PBEsol. Its other charges were started only there, and on another site its levels may differ. Of the four sites that Y has, only three were calculated.", "Aligned by the mean electrostatic potential, HSE06's valence-band top lies 0.73 eV below r²SCAN's, and its conduction-band bottom 0.34 eV above r²SCAN's, whose gap is 5.05 eV with the supercell's settings. These values leave out spin–orbit coupling, which hardly changes the ground state's gap. Unless it is said below, a deep level stays put while those edges move, so its depth changes by that edge's shift.", "At a charge of +1, it has 7 O at 2.05 to 2.70 Å, where Y had 7 O at 2.20 to 2.62 Å. At a charge of 0, with one unpaired electron and 61% of the atoms' spin on one Zr, it has 6 O at 2.15 to 2.27 Å, where Y had 7 O at 2.20 to 2.62 Å (of which 1 O is now 2.92 Å away). At a charge of −2, with one unpaired electron and 59% of the atoms' spin on one Zr, it has 7 O at 2.11 to 2.45 Å, where Y had 7 O at 2.20 to 2.62 Å. At a charge of −3, it has 6 O at 2.11 to 2.30 Å, where Y had 7 O at 2.20 to 2.62 Å (of which 1 O is now 2.94 Å away).", "At a charge of 0 the defect can capture a hole from the valence-band top, which frees 5.23 eV. The atoms then move, by 3.0 amu^½ Å in mass-weighted distance, and give 1.06 eV to phonons, so the emission peaks at 4.17 eV. Of that relaxation, 0.31 eV is the correction for the cell's size, mostly for the ions' polarisation beyond it. The motion and its forces are only those within the cell. By the forces that set off that motion, the phonons' mean energy is 65 meV, and so the Huang–Rhys factor is 16. That makes the band 0.62 eV wide at half its height in the cold, and 0.67 eV at 300 K. The two states' parabolas cross 4.1 eV up, which is the classical barrier to capture without light. Any error in HSE06's gap passes into these energies. Stiff modes rule the phonons' mean energy, so the Huang–Rhys factor is a lower bound. The hole is taken from its band's edge, though by this method it first traps itself in this crystal, by 0.72 eV, which would lower the zero-phonon line by as much. In our tests in GaN, this method's emission peaks were 0.15 to 0.9 eV too low.", "At a charge of −2, but for the move of the conduction-band bottom to HSE06's, electrons are bound hardly more deeply than in the perfect crystal, if at all, and may lie on the host. So that charge isn't counted. Whether a charge more negative than 0 is stable isn't known, since that turns on an energy that this method can't give.", "These numbers aren't settled, and are only for information. With the Fermi level at the valence-band top, the formation energy came out at 6.55 eV at a charge of −1, 11.79 eV at −2 and 17.72 eV at −3. Counted from the valence-band top, the runs put the level (0/−2) at 5.36 eV and the level (−2/−3) at 5.93 eV.", "O₂ is taken as no richer than at 1000 K and 1 bar, and all else is at 0 K. With the Fermi level less than 4.15 eV above the valence-band top its energy is below zero, so it would form until it had pushed the Fermi level back.", "Only the nearest neighbours are listed, so longer bonds may be left out. HSE06 often makes so wide a gap too narrow, by a few tenths of an eV or, in the widest, by over 2 eV, so levels may lie further from one edge or both than is given, and one just inside the true gap may be missed. The edges' error also passes into the formation energies of charged states, and of those with a shallow or localised carrier.", "The remaining notes are on the crystal's structure and ground state.", "The crystal lies 10 meV per atom above another structure of this formula, one from our own calculations in space group P-1 too but with its atoms arranged differently."], "on_the_method": {"known_error": "Twenty donors' levels were 0.15 eV from measured ones on average, but the seven deeper than 0.1 eV were 0.4 off and the worst 1.4; formation energies were 0.5 eV off for Schottky and Frenkel pairs, nearly all in halides, and a like calculation of neutral oxygen vacancies was 0.8 eV off."}}, "run_times": {"this_property": ["Our DFT code, r²SCAN single point (38 atoms, 24 k-points): 10 s on 16 vCPUs (AMD EPYC).", "Our DFT code, HSE06 single point with band energies (38 atoms, 12 k-points, bands at 6 k-points): 7.8 min on 16 vCPUs (AMD EPYC).", "Our DFT code, r²SCAN single point with band energies (38 atoms, 50 k-points, bands at 4 k-points): 20 s on 16 vCPUs (Intel Xeon).", "Our DFT code, r²SCAN DFPT Γ-point phonons, permittivity and Born charges with their ground state (38 atoms, 24 k-points, further k-points of its own for the field's response): 3.6 min on 16 vCPUs (AMD EPYC).", "pydefect, finite-size charge corrections, 26 runs: 2 to 4 s each on 4 vCPUs (AMD EPYC), summing to 64 s.", "Its runs, timed or not, include those on the perfect crystal, and any on an element, but not those behind its hull of competing phases."]}}